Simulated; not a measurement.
{"formula": "YPt2Al3", "space_group": "C2/m", "property": "optical response and colour of a metal", "method": {"name": "r²SCAN", "program": "dft", "known_error": "In our tests on 21 metals, its reflectance near 633 nm missed the measured one by 4 percentage points in the median, but by 19 to 28 in copper, TiN and AuAl₂, and in an earlier test by 38 in VN."}, "notes": ["The spectrum is that of independent particles, without local fields or spin–orbit coupling. The free electrons' damping isn't calculated, but taken as 0.1 eV. The transitions between bands are smeared by 0.1 eV, and their lifetimes, which would smooth peaks and dips, are left out.", "A reflectance is a flat surface's at normal incidence, and the colour is that of its mirror reflection in daylight. They and ε are means over polarisations. The film is free-standing and has that mean ε, and the sunlight is AM1.5G. The sphere is far smaller than the wavelength, and a value for a range is a mean over photon energy.", "The lowest plasmon is taken as the first energy at which ε₁ rises through zero with an ε₂ under 2, or under 5 if that zero is sharp. The strongest peak of energy loss can lie far higher. Over 8 eV ε₁ often grazes zero, so the plasmon can be many eV wide, and another zero could have counted. Its energy hasn't been tested against measurement."], "values": {"unscreened_plasma_energy_of_free_electrons_eV": 4.14, "least_unscreened_plasma_energy_over_polarisations_eV": 3.18, "polarisation_of_plasmon_and_onset": "in the direction in which the crystal conducts best", "lowest_plasmon_eV": 16.45, "interband_onset_eV": null, "reflectance_percent": {"450 nm": 39, "550 nm": 55, "633 nm": 66, "650 nm": 67}, "permittivity_at_633_nm": {"ε1": -9.5, "ε2": 12}, "interband_ε2": {"0.5 eV": 112, "0.75 eV": 59, "1 eV": 39, "1.25 eV": 26, "1.5 eV": 18, "2 eV": 11, "3 eV": 8.1, "5 eV": 7.6}, "plasmonic_quality_−ε1/ε2_at_633_nm": 0.82, "colour_CIELAB": {"L*": 80, "a*": 3, "b*": 17, "C*": 17}, "sunlight_absorbed_by_an_opaque_piece_percent": 35, "daylight_through_a_10_nm_film_percent": 40, "width_of_hyperbolic_range_eV": 0.0, "absorption_of_a_small_sphere_in_water_um2_per_um3": {"400 to 700 nm": 26, "700 to 1350 nm": 4.5}, "mean_interband_ε2_from_800_to_2500_nm": 45}, "structure": {"cell": {"a": 16.499, "b": 4.113, "c": 9.975, "beta": 107.15}, "sites": [["Y", "2a", 0, 0, 0], ["Y", "4i", 0.1563, 0, 0.7049], ["Pt", "4i", 0.1986, 0, 0.1286], ["Pt", "4i", 0.3606, 0, 0.5475], ["Pt", "4i", 0.4751, 0, 0.2206], ["Al", "2d", 0, 0.5, 0.5], ["Al", "4i", 0.0434, 0, 0.3529], ["Al", "4i", 0.2162, 0, 0.391], ["Al", "4i", 0.3285, 0, 0.0384], ["Al", "4i", 0.3709, 0, 0.7995]], "relaxed_in": "r²SCAN", "starting_structure": "a calculated one from the Alexandria database"}, "ground_state": {"method": "r²SCAN", "program": "dft", "energy_above_hull_meV_per_atom": 34, "magnetic_order": "none"}, "notes_on_the_results": {"notes": ["The free electrons' plasma energy is 4.14 eV (5.5 along b, 3.3 at 38° from a and 3.2 at 21° from c). The plasmon is given for light polarised in the direction in which the crystal conducts best. That polarisation's ε₁ first rises through zero at 2.70 eV, but with an ε₂ of 6.0 that is too damped to count as a plasmon. The lowest zero that is sharp, or has little loss, is the plasmon at 16.45 eV.", "Up to 8 eV, the mean ε₂ of the transitions between bands has a local peak of 11 at 3.9 eV. For light polarised in the direction in which the crystal conducts best, the ε₂ of the transitions between bands is already over 1 at 0.3 eV, the lowest energy that is looked at, so no onset is given. A clear window, in which it stays under 1 just above the plasmon, is looked for only where the plasmon lies under 5 eV.", "At 633 nm, depending on the polarisation, the reflectance runs from 62 to 68%, a contrast of 6 points.", "Between 0.5 and 5 eV, a small sphere of it in water absorbs with its most prominent peak at 2.64 eV, where its cross-section for each volume is 34 μm² per μm³ and ε is −0.73 + 6.0i for the polarisation that absorbs most. By 5 eV that cross-section has risen further, to 63. The sphere's plasmon needs ε₁ near −3.5 and a small ε₂.", "From 3.90 eV to 4.37 eV, ε₁ is negative for one polarisation and positive for another, and that is the widest of several such stretches. But to count as hyperbolic it has to be larger in size than ε₂ in both, and no such range is 0.05 eV wide. Within that stretch it comes nearest at 4.12 eV, where ε is −1.5 + 9.6i at 31° from a and 1.8 + 10i along b.", "The remaining notes are on the crystal's structure and ground state.", "Another structure of this formula, one built by analogy with a form of YNi₂Al₃, in space group P6/mmm, lies 12 meV per atom below the crystal."]}, "run_times": {"this_property": ["r²SCAN single point with independent-particle optics (18 atoms, 225 k-points, 228 bands, k·p interpolation between the k-points): 99 s on 16 vCPUs (AMD EPYC)."]}}